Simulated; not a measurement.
{"formula": "MnIn2CrO6", "space_group": "P1", "property": "refractive index and optical absorption", "method": {"name": "r²SCAN+U by independent particles, moved to HSE06's gap, without excitons, local fields, phonons or spin–orbit coupling", "program": "dft", "known_error": "We have no test on magnets, and in our tests on 54 other crystals with direct gaps over 1.2 eV, it missed the refractive index measured below the gap by 3% on average."}, "notes": ["Spin–orbit coupling, which is left out, may change the gap and this spectrum.", "The onsets share the error of HSE06's gap. In our tests on 44 magnetic insulators of 3d metals, HSE06 missed the measured gap, mostly an edge of absorption, by 0.7 eV on average, and was usually too wide.", "The remaining notes are on the crystal's structure and ground state.", "In our tests on oxides, the gap in r²SCAN with a U missed measured ones by 0.5 eV on average, and was about as often too wide as too narrow.", "r²SCAN+U can choose the wrong magnetic order, or give one to a crystal that really has none."], "caution": "Some of these results are doubtful; see the notes after them.", "values": {"refractive_index_at_long_wavelengths": 2.16, "electronic_permittivity": 4.69, "refractive_index_at_589_nm": 2.26, "refractive_index_at_589_nm_by_polarisation": {"at 53° from b": 2.12, "at 7° from c": 2.33, "at 12° from a": 2.34}, "birefringence_at_long_wavelengths": 0.161, "birefringence_at_589_nm": 0.217, "abbe_number": 12, "onset_of_direct_absorption_at_1_per_μm_eV": 2.85, "onset_above_band_gap_eV": 0.28, "onset_of_direct_absorption_at_10_per_μm_eV": 3.25, "direct_absorption_at_589_nm_per_μm": 0, "efficiency_of_an_ideal_solar_cell_0.5_μm_thick_by_direct_absorption_percent": 5.9}, "structure": {"cell": {"a": 5.188, "b": 5.301, "c": 5.442, "alpha": 62.46, "beta": 89.96, "gamma": 61.66}, "sites": [["Mn", "1a", 0, 0, 0], ["In", "1a", 0.2142, 0.5642, 0.6415], ["In", "1a", 0.721, 0.5556, 0.1481], ["Cr", "1a", 0.5043, 0.9905, 0.5088], ["O", "1a", 0.1333, 0.0825, 0.2853], ["O", "1a", 0.28, 0.0823, 0.7935], ["O", "1a", 0.3966, 0.4561, 0.3122], ["O", "1a", 0.6198, 0.5124, 0.7822], ["O", "1a", 0.7875, 0.8368, 0.2892], ["O", "1a", 0.881, 0.8354, 0.7958]], "relaxed_in": "r²SCAN+U (U = 1.7 eV on Mn and 1 eV on Cr)", "starting_structure": "a calculated one from the Alexandria database"}, "ground_state": {"method": "r²SCAN+U", "program": "dft", "energy_above_hull_meV_per_atom": 63, "magnetic_order": "antiferromagnetic"}, "notes_on_the_results": {"notes": ["Every transition is moved up by 1.49 eV, which makes the least direct gap 2.78 eV, as in HSE06. The band gap in HSE06 is 2.57 eV, and without phonons nothing is absorbed between the two.", "The transition across r²SCAN+U's least direct gap is weak: its Kane energy 2|p|²/m is 0.03 eV, as a mean over polarisations. No transition at that point up to 3.0 eV higher has a mean Kane energy of 1 eV.", "Some polarisation reaches 1 per μm at 2.81 eV, and at 2.92 eV all of them do, a spread of 0.12 eV. The first polarisation lies at 7° from c and the last nearly perpendicular to the ac plane, 87° apart.", "Up to 10 eV, the mean ε₂, smoothed by 0.1 eV, has peaks of 2.4 at 3.4 eV and 5.9 at 6.9 eV.", "Sunlight (AM1.5G) offers 5.4 mA/cm² above the band gap of 2.57 eV, of which a film 500 nm thick on a mirror, with no reflection at its front, absorbs 2.9 by direct transitions. With only the radiative loss of a perfect absorber with that gap, a film's efficiency would be 5.9%. That is as uncertain as the absorption near the edge.", "The shift exceeds the gap that it corrects, so the strength of the absorption near the edge is uncertain. Where that absorption is strong, the index is uncertain too, even at long wavelengths. In a magnet one shift for all transitions is crude, and those within an ion's own shell, which colour many such crystals, are missing."]}, "run_times": {"this_property": ["HSE06 single point with band energies (20 atoms, 32 k-points, bands at 2 k-points, spin-polarised): 86 s on 16 vCPUs (AMD EPYC).", "r²SCAN+U single point with independent-particle optics, 2 runs (20 atoms, 196 k-points, spin-polarised): 72 s (1 k-point for the optics, 45 empty bands) and 32 min (73 empty bands, k·p interpolation between the k-points) on 16 vCPUs (AMD EPYC).", "Together these used 9.4 vCPU-hours."]}}